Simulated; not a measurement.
{"formula": "KAg2SbS4", "space_group": "I-42m", "property": "the gap in a hybrid made for molecules, with unscreened exchange at long range", "method": {"name": "a long-range corrected hybrid, starting from the crystal as relaxed in r²SCAN+rVV10", "program": "dft", "settings": {"hybrid": "LC-wPBE"}, "run_in": "LC-ωPBE", "as_run": ["The DFT code calculated the crystal as relaxed in r²SCAN+rVV10, with no atom moved, in LC-ωPBE, which has no exact exchange at short range and 100% at long range, on PBE."], "in_general": "CAM-B3LYP (Yanai et al., 2004) and LC-ωPBE (Vydrov and Scuseria, 2006) lack a crystal's screening. Spin–orbit coupling and zero-point motion are left out. Allowing for those, in our tests CAM-B3LYP's gaps were 1 to 3 eV too wide in semiconductors and main-group oxides, and LC-ωPBE's 4 to 5, reaching 5 and 7 with partly filled d shells. CAM-B3LYP was within about 1 eV in alkali halides and alkaline-earth fluorides. The DFT code gives the levels and the moments. Our own scripts find the band edges, taking levels between the k-mesh's points from a like hybrid of shorter range."}, "notes": ["The DFT code calculated the crystal as relaxed in r²SCAN+rVV10, with no atom moved, in LC-ωPBE, which has no exact exchange at short range and 100% at long range, on PBE."], "values": {"band_gap_by_LC-ωPBE_in_eV": 6.16}, "structure": {"cell": {"a": 6.865, "c": 8.349}, "sites": [["K", "2a", 0, 0, 0], ["Ag", "4d", 0, 0.5, 0.25], ["Sb", "2b", 0, 0, 0.5], ["S", "8i", 0.1996, 0.1996, 0.3409]], "relaxed_in": "r²SCAN+rVV10", "starting_structure": "a measured one from the Crystallography Open Database"}, "notes_on_the_results": {"notes": ["Band gap (LC-ωPBE): 6.16 eV, indirect, from the zone-boundary point k = (0, 0, 1) to Γ. The least direct gap is 6.91 eV, at the zone-boundary point k = (0, 0, 1). r²SCAN+rVV10's own gap is 0.59 eV, and its least direct gap is 1.34 eV. Here k is in the reciprocal axes of the conventional cell."]}, "run_times": {"this_calculation": ["LC-ωPBE single point (8 atoms, 5×5×5 k-mesh): 48 s on 16 vCPUs (AMD EPYC).", "The DFT code, double-range-separated hybrid single point with band energies (8 atoms, 5×5×5 k-mesh, bands at 2 k-points): 49 s on 16 vCPUs (AMD EPYC).", "Together these used 26 vCPU-minutes."]}}